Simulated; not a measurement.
{"formula": "LaAg3P2S8", "space_group": "C2/c", "property": "point defect", "of": {"defect": "interstitial H"}, "method": {"name": "r²SCAN supercell at one k-point, searched from several starting structures in PBEsol, corrected for its size, and set against HSE06's band edges", "program": "VASP 6.6.1, with our DFT code for the band edges and the permittivity, and pydefect 0.10.1 for the correction"}, "notes": ["Charges from +1 to −1 were calculated, in a supercell of 56 atoms whose images lie 9.5 Å apart. There, at one mean-value k-point, away from Γ, VASP relaxed twelve defect structures with PBEsol, and then, with r²SCAN, the best at each charge that the defect held. A relaxation stops, often at its first step in the second functional, once it is predicted to gain under 4 meV more in the first or 8 meV in the second, and that gain is counted. One that runs out of steps may have up to 50 meV left. The size correction (after Kumagai and Oba) uses a static permittivity of 7.1 to 12.4 by axis.", "H₂ is taken as no richer than at 1000 K and 1 bar, and all else is at 0 K. Steam and hydrogen's other gaseous compounds are counted only as solids at 0 K, so in a crystal that hydrogen reduces easily the true formation energy is higher.", "Only its likeliest places were calculated, so a lower one may have been missed. Only the nearest neighbours are listed, so longer bonds may be left out. HSE06 often makes so wide a gap too narrow, by a few tenths of an eV or, in the widest, by over 2 eV, so levels may lie further from one edge or both than is given, and one just inside the true gap may be missed. The edges' error also passes into the formation energies of charged states, and of those with a shallow or localised carrier.", "The remaining notes are on the crystal's structure and ground state.", "r²SCAN puts Cu's and Ag's filled d levels too high, so such a compound's gap is typically 0.6 to 1.1 eV too narrow, and can close."], "values": {"host_band_gap_eV": 3.04, "stable_charges": [1, -1], "transition_levels": [{"charges": "+1/-1", "above_valence_band_eV": 1.75, "below_conduction_band_eV": 1.29}], "formation_energy_with_fermi_level_at_valence_band_top_eV": {"+1": 0.12, "0": 2.19, "-1": 3.63}, "formation_energy_with_fermi_level_in_mid_gap_eV": 1.64, "growth_for_these_energies": {"favours_the_defect": "most", "chemical_potentials_from_elements_at_0_K_eV": {"H": -0.71}, "in_equilibrium_with": ["H₂ gas at 1000 K and 1 bar"]}, "capture_of_a_carrier": {"charge_before": 0, "captures": "electron", "zero_phonon_line_eV": 1.6, "relaxation_energy_eV": 1.28, "mean_phonon_energy_meV": 19, "huang_rhys_factor": 68.3, "classical_barrier_to_nonradiative_capture_eV": 0.02, "emission_peak_if_radiative_eV": null, "emission_width_at_300_K_eV": null}}, "structure": {"cell": {"a": 16.995, "b": 9.477, "c": 9.63, "beta": 123.26}, "sites": [["Ag", "4e", 0, 0.0688, 0.25], ["Ag", "8f", 0.1488, 0.1105, 0.7663], ["La", "4e", 0, 0.4631, 0.25], ["P", "8f", 0.1003, 0.2504, 0.0679], ["S", "8f", 0.0402, 0.3131, 0.5756], ["S", "8f", 0.1256, 0.0516, 0.0173], ["S", "8f", 0.1391, 0.2494, 0.3094], ["S", "8f", 0.172, 0.3988, 0.0269]], "relaxed_in": "r²SCAN", "starting_structure": "a guess, made by putting other elements into another crystal's structure, and relaxing or resizing it with learned potentials"}, "ground_state": {"method": "r²SCAN", "program": "our DFT code", "energy_above_hull_meV_per_atom": 12, "magnetic_order": "none"}, "notes_on_the_results": {"notes": ["Aligned by the mean electrostatic potential, HSE06's valence-band top lies 0.47 eV below r²SCAN's, and its conduction-band bottom 0.27 eV above r²SCAN's, whose gap is 2.30 eV with the supercell's settings. Unless it is said below, a deep level stays put while those edges move, so its depth changes by that edge's shift.", "The level (+1/−1) takes more than one electron at once (negative U), and there the charge 0 lies 0.31 eV higher.", "At a charge of +1, it has 1 S at 1.34 Å. At a charge of −1, it has 1 S at 1.35 Å, and one S atom has moved 1.3 Å off its site.", "At a charge of 0 the defect can capture an electron from the conduction-band bottom, which frees 1.60 eV. The atoms then move, by 12.0 amu^½ Å in mass-weighted distance, and give 1.28 eV to phonons, so the emission peaks at 0.32 eV. Of that relaxation, 0.12 eV is the correction for the cell's size, mostly for the ions' polarisation beyond it. The motion and its forces are only those within the cell. By the forces that set off that motion, the phonons' mean energy is 19 meV, and so the Huang–Rhys factor is 68. That makes the band 0.36 eV wide at half its height in the cold, and 0.62 eV at 300 K. The two states' parabolas cross 0.02 eV up, which is the classical barrier to capture without light. Any error in HSE06's gap passes into these energies. This capture is at the level (0/−1), 1.44 eV above the valence-band top and 1.60 eV below the conduction-band bottom. That isn't among the levels above, since the state at a charge of 0 misses being stable by 0.31 eV where it comes nearest. In that state, with one unpaired electron and 62% of the atoms' spin on one P and one S, it has 1 S at 1.34 Å. Stiff modes rule the phonons' mean energy, so the Huang–Rhys factor is a lower bound. By these energies so much of what the capture frees goes to phonons that it would hardly give light, so its peak and width are only for information. The electron is taken from its band's edge, though by this method it first traps itself in this crystal, by 0.33 eV, which would lower the zero-phonon line by as much. In our tests in GaN, this method's emission peaks were 0.15 to 0.9 eV too low.", "Much of the conduction-band bottom lies on La, whose 4f levels r²SCAN misplaces, so the defect's levels are less sure than usual. In r²SCAN the lowest state at a charge of −1 came from the proton's own structure, and lies 0.14 eV below the best from the other starting structures. From +1 to that state the H stays bonded to S, and one P–S bond lengthens from 2.18 to 3.36 Å.", "H is bonded at −1 as it is at +1, so it isn't a hydride there, and the two electrons are on the host."], "on_the_method": {"known_error": "This sort of defect wasn't checked systematically, but donors' levels deeper than 0.1 eV were 0.4 eV from measured ones on average, and anion vacancies' 0.6 eV; formation energies were 0.5 eV off for Schottky and Frenkel pairs, nearly all in halides, and a like calculation of neutral oxygen vacancies was 0.8 eV off."}}, "run_times": {"this_property": ["Our DFT code, r²SCAN single point (28 atoms, 16 k-points): 10 s on 4 vCPUs (AMD EPYC).", "Our DFT code, HSE06 single point with band energies (28 atoms, 16 k-points, bands at 4 k-points): 3.6 min on 32 vCPUs (Intel Xeon).", "Our DFT code, r²SCAN single point with band energies (28 atoms, 3×3×3 k-mesh, bands at 4 k-points): 15 s on 16 vCPUs (Intel Xeon).", "Our DFT code, r²SCAN DFPT Γ-point phonons, permittivity and Born charges with their ground state (28 atoms, 3×3×3 k-mesh, further k-points of its own for the field's response): 4.0 min on 16 vCPUs (Intel Xeon).", "pydefect, finite-size charge corrections, 15 runs: 2 to 3 s each on 4 vCPUs (AMD EPYC), summing to 41 s.", "Its runs, timed or not, include those on the perfect crystal, and any on an element, but not those behind its hull of competing phases."]}}